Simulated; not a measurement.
{"material": "SrSnO₃/CaHf₀.₇₅Ti₀.₂₅O₃ on SrSnO₃(001)", "family": "junctions of perovskite oxides", "design": {"substrate": "SrSnO3", "face": "001", "first": "SrSnO3", "second": "CaHf0.75Ti0.25O3"}, "junction": "SrSnO₃/CaHf₀.₇₅Ti₀.₂₅O₃ on SrSnO₃(001)", "structure": "perovskite", "substrate": "SrSnO₃", "face": "(001)", "method": {"program": "dft", "version": "0.2.0 for most permittivities and relaxations of superlattices", "settings": "PAW at 520 eV. Each layer is relaxed in r²SCAN as a strained bulk crystal. Its band edges are those of a dielectric-dependent hybrid, which is PBE0 with its share of exact exchange set once to the inverse of the layer's electronic permittivity in r²SCAN. r²SCAN adds the shifts from a finer k-mesh and from spin–orbit coupling. The potentials at the atoms of an r²SCAN superlattice line up the two layers, whose middles are held while the interfaces relax, and the barriers are the mean of its two interfaces'."}, "check_against_measurements": {"summary": "The barrier for holes was compared with five measured junctions (Schafranek et al., 2011; Treske et al., 2015; Baniecki et al., 2017; Kim et al., 2019; Hoffmann et al., 2026), which are too few for a verdict. Two of the five are photoemission values that their authors think 0.3 and 0.4 eV too small, and two more junctions were left out since laboratories disagree. Its mean error was 0.58 eV in a value, more than the measured values' mean size of 0.34 eV, and 0.43 eV in a change between two junctions, which beats predicting no change (0.73 eV) only through one of the five. Two barriers calculated as 1.1 eV were measured as 0.16 and 0.30 eV, and one calculated as −0.54 eV as 0.15 eV. HSE06, which hadn't been chosen beforehand, did better on the same five, with 0.37 eV in a value and 0.16 eV in a change. The barrier for electrons did worse than predicting no change, with a mean error of 1.2 eV on six junctions, whose values were derived from valence offsets and gaps, or from tunnelling fits that their authors call underestimates (Kim et al., 2017 and 2019; Cho et al., 2021). Alloys and the gaps are unchecked.", "properties": {"barrier for holes": {"bar": "missed, with too few cases, an error in a change of 0.43 eV, against a bar of 0.35 and 0.73 for predicting no change, and an error in a value of 0.58 eV, against a bar of 0.17", "least_change_taken_as_resolved": "0.75 eV"}}, "failed": {"barrier for electrons": "an error in a change of 0.83 eV, against a bar of 0.13 and 0.27 for predicting no change"}}, "warnings": "An alloy is one small ordered cell, the interfaces are undoped, and the atoms don't vibrate. Whether a layer could be grown, or would relax its strain, separate or take another structure, is untested. Each bulk layer keeps a centre of inversion, so a ferroelectric is calculated unpolarised. The superlattice's free planes can polarise. In five junctions with a titanate, barring their moves in the plane changed the r²SCAN line-up by up to 0.05 eV. Relaxed in the DFT code's r²SCAN, eleven alloys' lattice constants lay from 0.1% below to 0.8% above the interpolated ones, so an alloy's strains can be out by that much. Two B cations in equal amounts are in rock-salt order, whose gap may be far from a random alloy's. The layers share an AO plane at one interface and a BO₂ plane at the other, and the barriers are the mean of the two. Those planes leave no charge even where the cations' valences differ, so any electron gas is left out.", "definitions": "The barrier for electrons is the second layer's conduction edge less the first's, and that for holes is the first's valence edge less the second's. Of the four methods, the last is the result, and the only one that the check against measurements speaks of. The substrate only sets the lattice in the plane. Strain is positive under tension, against a lattice that in an alloy is interpolated linearly between calculated ones.", "barriers_from_the_first_layer_into_the_second_eV": {"r²SCAN": {"electrons": 0.696, "holes": -0.112}, "HSE06": {"electrons": 1.089, "holes": -0.213}, "dielectric-dependent hybrid": {"electrons": 1.032, "holes": -0.378}, "that hybrid with spin–orbit coupling": {"electrons": 1.025, "holes": -0.395}}, "calculated_alignment": "staggered (type II)", "layers": [{"material": "SrSnO₃", "is_an_ordered_model_of_an_alloy": false, "strains_along_the_cell_vectors_in_the_plane_percent": [0.0, 0.0], "principal_strains_in_the_plane_percent": [0.0, 0.0], "strain_along_the_growth_percent": -0.06, "mean_bonds_A": {"Sn–O": 2.06}, "mean_B_O_B_angles_degrees": {"in the plane": 158.3, "across the plane": 158.1}, "electronic_permittivity_r2scan": 3.98, "share_of_exact_exchange": 0.251, "orbitals_of_the_edges_r2scan": {"valence": {"O 2p": 0.992, "Sr 4p": 0.006}, "conduction": {"O 2s": 0.236, "O 2p": 0.208, "Sn 5s": 0.456, "Sr 4s": 0.007, "Sr 5s": 0.092}}, "gap_eV": {"r²SCAN": 2.631, "HSE06": 3.542, "dielectric-dependent hybrid": 4.276, "that hybrid with spin–orbit coupling": 4.281}, "structure_before_relaxing_A": {"symbols": ["O", "O", "O", "O", "O", "O", "O", "O", "O", "O", "O", "O", "Sn", "Sn", "Sn", "Sn", "Sr", "Sr", "Sr", "Sr"], "cell": [[5.723, 0.0, 0.0], [0.0, 5.723, 0.0], [0.0, 0.0, 8.094]], "positions": [[1.287675, 1.573825, -0.202339], [4.149175, 1.287675, 0.202339], [1.573825, 4.435325, -0.202339], [4.435325, 4.149175, 0.202339], [0.286166, 0.0, 2.0235], [2.575334, 2.8615, 2.0235], [1.287675, 1.573825, 4.249339], [4.149175, 1.287675, 3.844661], [1.573825, 4.435325, 4.249339], [4.435325, 4.149175, 3.844661], [-0.286166, 0.0, 6.0705], [3.147666, 2.8615, 6.0705], [0.0, 0.0, 0.0], [2.8615, 2.8615, 0.0], [0.0, 0.0, 4.047], [2.8615, 2.8615, 4.047], [2.8615, 0.0, 2.0235], [0.0, 2.8615, 2.0235], [2.8615, 0.0, 6.0705], [0.0, 2.8615, 6.0705]]}, "structure_after_relaxing_A": {"symbols": ["O", "O", "O", "O", "O", "O", "O", "O", "O", "O", "O", "O", "Sn", "Sn", "Sn", "Sn", "Sr", "Sr", "Sr", "Sr"], "cell": [[5.723, 0.0, 0.0], [0.0, 5.723, 0.0], [0.0, 0.0, 8.089537]], "positions": [[1.243903, 1.615774, 7.803698], [4.105403, 1.245726, 0.285839], [1.617597, 4.477274, 7.803698], [4.479097, 4.107226, 0.285839], [0.38416, 0.076092, 2.022384], [2.47734, 2.937592, 2.022384], [1.243903, 1.615774, 4.330608], [4.105403, 1.245726, 3.758929], [1.617597, 4.477274, 4.330608], [4.479097, 4.107226, 3.758929], [5.33884, -0.076092, 6.067153], [3.24566, 2.785408, 6.067153], [0.0, 0.0, -0.0], [2.8615, 2.8615, -0.0], [-0.0, 0.0, 4.044769], [2.8615, 2.8615, 4.044769], [2.892675, -0.151391, 2.022384], [-0.031175, 2.710109, 2.022384], [2.830325, 0.151391, 6.067153], [0.031175, 3.012891, 6.067153]]}}, {"material": "CaHf₀.₇₅Ti₀.₂₅O₃", "is_an_ordered_model_of_an_alloy": true, "strains_along_the_cell_vectors_in_the_plane_percent": [2.54, 2.54], "principal_strains_in_the_plane_percent": [2.54, 2.54], "strain_along_the_growth_percent": -1.31, "mean_bonds_A": {"Hf–O": 2.094, "Ti–O": 2.008}, "mean_B_O_B_angles_degrees": {"in the plane": 151.1, "across the plane": 146.1}, "electronic_permittivity_r2scan": 4.42, "share_of_exact_exchange": 0.226, "orbitals_of_the_edges_r2scan": {"valence": {"O 2p": 0.987, "Hf 4f": 0.006}, "conduction": {"O 2p": 0.037, "Hf 5d": 0.168, "Ti 3d": 0.79}}, "gap_eV": {"r²SCAN": 3.214, "HSE06": 4.418, "dielectric-dependent hybrid": 4.93, "that hybrid with spin–orbit coupling": 4.912}, "structure_before_relaxing_A": {"symbols": ["O", "O", "O", "O", "O", "O", "O", "O", "O", "O", "O", "O", "Hf", "Hf", "Hf", "Ti", "Ca", "Ca", "Ca", "Ca"], "cell": [[5.723, 0.0, 0.0], [0.0, 5.723, 0.0], [0.0, 0.0, 7.774905]], "positions": [[1.287675, 1.573825, -0.194366], [4.149175, 1.287675, 0.194366], [1.573825, 4.435325, -0.194366], [4.435325, 4.149175, 0.194366], [0.28616, 0.0, 1.943726], [2.57534, 2.8615, 1.943726], [1.287675, 1.573825, 4.081818], [4.149175, 1.287675, 3.693086], [1.573825, 4.435325, 4.081818], [4.435325, 4.149175, 3.693086], [-0.28616, 0.0, 5.831178], [3.14766, 2.8615, 5.831178], [0.0, 0.0, 0.0], [2.8615, 2.8615, 0.0], [0.0, 0.0, 3.887452], [2.8615, 2.8615, 3.887452], [2.8615, 0.0, 1.943726], [0.0, 2.8615, 1.943726], [2.8615, 0.0, 5.831178], [0.0, 2.8615, 5.831178]]}, "structure_after_relaxing_A": {"symbols": ["O", "O", "O", "O", "O", "O", "O", "O", "O", "O", "O", "O", "Hf", "Hf", "Hf", "Ti", "Ca", "Ca", "Ca", "Ca"], "cell": [[5.723, 0.0, 0.0], [0.0, 5.723, 0.0], [0.001207, 0.061159, 7.789223]], "positions": [[1.157497, 1.768707, 7.369905], [4.015653, 1.15857, 0.399017], [1.708554, 4.625588, 7.390207], [4.56671, 4.015452, 0.419318], [0.589467, 0.222957, 1.952461], [2.325596, 3.048796, 2.017339], [1.261898, 1.704063, 4.277156], [4.049336, 1.282441, 3.521011], [1.674871, 4.501718, 4.268213], [4.462309, 4.080095, 3.512067], [5.13474, -0.161799, 5.836763], [3.398611, 2.735363, 5.771885], [-0.0, 0.0, 0.0], [2.8615, 2.8615, -0.0], [0.000604, 0.030579, 3.894612], [2.862104, 2.892079, 3.894612], [2.910758, -0.24682, 2.004525], [-0.05897, 2.645758, 2.000317], [2.813449, 0.307979, 5.784698], [0.060177, 3.1384, 5.788906]]}}], "superlattice": {"thicknesses_A": {"CaHf₀.₇₅Ti₀.₂₅O₃": 21.4, "SrSnO₃": 26.3}, "atoms_held": [1, 3, 6, 8, 11, 14, 17, 20, 23, 26, 29, 31, 34, 36, 39, 42, 45, 48, 51, 53, 56, 59, 63, 66, 70, 73, 76, 79, 82, 85, 89, 92, 95, 98, 102, 105, 108, 111, 115, 118], "structure_before_relaxing_A": {"symbols": ["O", "O", "O", "O", "O", "O", "O", "O", "O", "O", "O", "O", "O", "O", "O", "O", "O", "O", "O", "O", "O", "O", "O", "O", "O", "O", "O", "O", "O", "O", "O", "O", "O", "Hf", "Hf", "Hf", "Hf", "Hf", "Hf", "Hf", "Hf", "Ti", "Ti", "Ti", "Ca", "Ca", "Ca", "Ca", "Ca", "Ca", "Ca", "Ca", "Ca", "Ca", "Ca", "O", "O", "O", "O", "O", "O", "O", "O", "O", "O", "O", "O", "O", "O", "O", "O", "O", "O", "O", "O", "O", "O", "O", "O", "O", "O", "O", "O", "O", "O", "O", "O", "O", "O", "O", "O", "O", "O", "O", "Sn", "Sn", "Sn", "Sn", "Sn", "Sn", "Sn", "Sn", "Sn", "Sn", "Sn", "Sn", "Sn", "Sr", "Sr", "Sr", "Sr", "Sr", "Sr", "Sr", "Sr", "Sr", "Sr", "Sr", "Sr", "Sr"], "cell": [[5.723, 0.0, 0.0], [0.0, 5.723, 0.0], [0.003319, 0.168187, 47.711358]], "positions": [[1.159609, 1.875736, 47.29204], [1.157497, 1.768707, 7.369905], [1.158704, 1.829866, 15.159128], [4.01686, 1.219729, 8.18824], [4.018067, 1.280888, 15.977463], [1.710666, 4.732616, 47.312342], [1.708554, 4.625588, 7.390207], [1.709761, 4.686747, 15.17943], [4.567917, 4.076611, 8.208541], [4.569124, 4.13777, 15.997764], [0.589467, 0.222957, 1.952461], [0.590674, 0.284116, 9.741684], [0.591881, 0.345275, 17.530907], [2.325596, 3.048796, 2.017339], [2.326803, 3.109955, 9.806562], [2.32801, 3.171114, 17.595785], [1.261898, 1.704063, 4.277156], [1.263105, 1.765222, 12.066379], [1.264312, 1.826381, 19.855602], [4.049336, 1.282441, 3.521011], [4.050543, 1.3436, 11.310234], [4.05175, 1.404759, 19.099457], [1.674871, 4.501718, 4.268213], [1.676078, 4.562877, 12.057436], [1.677285, 4.624036, 19.846659], [4.462309, 4.080095, 3.512067], [4.463516, 4.141254, 11.30129], [4.464723, 4.202413, 19.090513], [5.13474, 5.561201, 5.836763], [5.135947, 5.62236, 13.625986], [3.398611, 2.735363, 5.771885], [3.399818, 2.796522, 13.561108], [3.401025, 2.857681, 21.350331], [-0.0, 0.0, -0.0], [0.001207, 0.061159, 7.789223], [0.002414, 0.122318, 15.578446], [2.862707, 2.922659, 7.789223], [2.863914, 2.983818, 15.578446], [0.000604, 0.030579, 3.894612], [0.001811, 0.091738, 11.683835], [0.003018, 0.152897, 19.473058], [2.862104, 2.892079, 3.894612], [2.863311, 2.953238, 11.683835], [2.864518, 3.014397, 19.473058], [2.910758, 5.47618, 2.004525], [2.911965, 5.537339, 9.793748], [2.913172, 5.598498, 17.582971], [5.66403, 2.645758, 2.000317], [5.665237, 2.706917, 9.78954], [5.666444, 2.768076, 17.578763], [2.813449, 0.307979, 5.784698], [2.814656, 0.369138, 13.573921], [0.060177, 3.1384, 5.788906], [0.061384, 3.199559, 13.578129], [0.062591, 3.260718, 21.367352], [1.247222, 1.783961, 23.156908], [1.247222, 1.783961, 31.246445], [1.247222, 1.783961, 39.335982], [4.108722, 1.413913, 23.728586], [4.108722, 1.413913, 31.818123], [4.108722, 1.413913, 39.90766], [4.105403, 1.245726, 0.285839], [1.620916, 4.645461, 23.156908], [1.620916, 4.645461, 31.246445], [1.620916, 4.645461, 39.335982], [4.482416, 4.275413, 23.728586], [4.482416, 4.275413, 31.818123], [4.482416, 4.275413, 39.90766], [4.479097, 4.107226, 0.285839], [0.387479, 0.244279, 25.465131], [0.387479, 0.244279, 33.554668], [0.387479, 0.244279, 41.644205], [2.480659, 3.105779, 25.465131], [2.480659, 3.105779, 33.554668], [2.480659, 3.105779, 41.644205], [1.247222, 1.783961, 27.773355], [1.247222, 1.783961, 35.862892], [1.247222, 1.783961, 43.952429], [4.108722, 1.413913, 27.201676], [4.108722, 1.413913, 35.291213], [4.108722, 1.413913, 43.38075], [1.620916, 4.645461, 27.773355], [1.620916, 4.645461, 35.862892], [1.620916, 4.645461, 43.952429], [4.482416, 4.275413, 27.201676], [4.482416, 4.275413, 35.291213], [4.482416, 4.275413, 43.38075], [5.342159, 0.092095, 21.420363], [5.342159, 5.815095, 29.5099], [5.342159, 5.815095, 37.599437], [5.342159, 5.815095, 45.688974], [3.248979, 2.953595, 29.5099], [3.248979, 2.953595, 37.599437], [3.248979, 2.953595, 45.688974], [0.003319, 0.168187, 23.442747], [0.003319, 0.168187, 31.532284], [0.003319, 0.168187, 39.621821], [2.864819, 3.029687, 23.442747], [2.864819, 3.029687, 31.532284], [2.864819, 3.029687, 39.621821], [2.8615, 2.8615, -0.0], [0.003319, 0.168187, 27.487516], [0.003319, 0.168187, 35.577053], [0.003319, 0.168187, 43.66659], [2.864819, 3.029687, 27.487516], [2.864819, 3.029687, 35.577053], [2.864819, 3.029687, 43.66659], [2.895994, 5.739796, 25.465131], [2.895994, 5.739796, 33.554668], [2.895994, 5.739796, 41.644205], [5.695144, 2.878296, 25.465131], [5.695144, 2.878296, 33.554668], [5.695144, 2.878296, 41.644205], [2.833644, 0.319578, 21.420363], [2.833644, 0.319578, 29.5099], [2.833644, 0.319578, 37.599437], [2.833644, 0.319578, 45.688974], [0.034494, 3.181078, 29.5099], [0.034494, 3.181078, 37.599437], [0.034494, 3.181078, 45.688974]]}, "structure_after_relaxing_A": {"symbols": ["O", "O", "O", "O", "O", "O", "O", "O", "O", "O", "O", "O", "O", "O", "O", "O", "O", "O", "O", "O", "O", "O", "O", "O", "O", "O", "O", "O", "O", "O", "O", "O", "O", "Hf", "Hf", "Hf", "Hf", "Hf", "Hf", "Hf", "Hf", "Ti", "Ti", "Ti", "Ca", "Ca", "Ca", "Ca", "Ca", "Ca", "Ca", "Ca", "Ca", "Ca", "Ca", "O", "O", "O", "O", "O", "O", "O", "O", "O", "O", "O", "O", "O", "O", "O", "O", "O", "O", "O", "O", "O", "O", "O", "O", "O", "O", "O", "O", "O", "O", "O", "O", "O", "O", "O", "O", "O", "O", "O", "Sn", "Sn", "Sn", "Sn", "Sn", "Sn", "Sn", "Sn", "Sn", "Sn", "Sn", "Sn", "Sn", "Sr", "Sr", "Sr", "Sr", "Sr", "Sr", "Sr", "Sr", "Sr", "Sr", "Sr", "Sr", "Sr"], "cell": [[5.723, 0.0, 0.0], [0.0, 5.723, 0.0], [0.003319, 0.168187, 47.711358]], "positions": [[1.206758, 1.846949, 47.387017], [1.157497, 1.768707, 7.369905], [1.165587, 1.824477, 15.142712], [4.01686, 1.219729, 8.18824], [4.017926, 1.284211, 15.98333], [1.665718, 4.688465, 47.417065], [1.708554, 4.625588, 7.390207], [1.708517, 4.688831, 15.192534], [4.567917, 4.076611, 8.208541], [4.565736, 4.144565, 16.009053], [0.55321, 0.214107, 1.95651], [0.590674, 0.284116, 9.741684], [0.590113, 0.379231, 17.538881], [2.327594, 3.046973, 2.029154], [2.326803, 3.109955, 9.806562], [2.332182, 3.153313, 17.593912], [1.245548, 1.702052, 4.281115], [1.263105, 1.765222, 12.066379], [1.248732, 1.866553, 19.850631], [4.033, 1.277042, 3.522884], [4.050543, 1.3436, 11.310234], [4.051443, 1.425207, 19.142426], [1.670503, 4.507183, 4.263569], [1.676078, 4.562877, 12.057436], [1.637408, 4.593905, 19.770412], [4.45811, 4.06713, 3.514469], [4.463516, 4.141254, 11.30129], [4.439199, 4.258122, 19.116078], [5.125415, 5.554019, 5.839548], [5.135947, 5.62236, 13.625986], [3.400861, 2.733943, 5.77078], [3.399818, 2.796522, 13.561108], [3.347421, 2.969312, 21.391089], [0.012826, 0.010964, -0.001025], [0.001207, 0.061159, 7.789223], [0.001578, 0.131029, 15.583562], [2.862707, 2.922659, 7.789223], [2.861461, 2.983595, 15.576543], [0.012784, 0.047519, 3.906494], [0.001811, 0.091738, 11.683835], [-0.032419, 0.140121, 19.464077], [2.899417, 2.896797, 3.894344], [2.863311, 2.953238, 11.683835], [2.766838, 3.007112, 19.480385], [2.894449, 5.477012, 1.987328], [2.911965, 5.537339, 9.793748], [2.904964, 5.597586, 17.585438], [5.678535, 2.664015, 1.979919], [5.665237, 2.706917, 9.78954], [5.632392, 2.785088, 17.621314], [2.811425, 0.309126, 5.780421], [2.814656, 0.369138, 13.573921], [0.070985, 3.145242, 5.786032], [0.061384, 3.199559, 13.578129], [0.027018, 3.245098, 21.457867], [1.181248, 1.837469, 23.069024], [1.247222, 1.783961, 31.246445], [1.249143, 1.785963, 39.334931], [4.060673, 1.376927, 23.721911], [4.108722, 1.413913, 31.818123], [4.111606, 1.417837, 39.906291], [4.04387, 1.204033, 0.363712], [1.618273, 4.645482, 23.13936], [1.620916, 4.645461, 31.246445], [1.620931, 4.647056, 39.334285], [4.490928, 4.25095, 23.750115], [4.482416, 4.275413, 31.818123], [4.483236, 4.27953, 39.90511], [4.51585, 4.065433, 0.375084], [0.398435, 0.265521, 25.4564], [0.387479, 0.244279, 33.554668], [0.394195, 0.248974, 41.640893], [2.469259, 3.085823, 25.447293], [2.480659, 3.105779, 33.554668], [2.480897, 3.113455, 41.64545], [1.247378, 1.777552, 27.780411], [1.247222, 1.783961, 35.862892], [1.262834, 1.783927, 43.952917], [4.108232, 1.407271, 27.1988], [4.108722, 1.413913, 35.291213], [4.118043, 1.429023, 43.367577], [1.619512, 4.640687, 27.761063], [1.620916, 4.645461, 35.862892], [1.621982, 4.648334, 43.958873], [4.480292, 4.273676, 27.188637], [4.482416, 4.275413, 35.291213], [4.484056, 4.285173, 43.365924], [5.329847, -0.014097, 21.464737], [5.342047, 5.80881, 29.507455], [5.342159, 5.815095, 37.599437], [5.348602, 5.825736, 45.674385], [3.246877, 2.955302, 29.504058], [3.248979, 2.953595, 37.599437], [3.281018, 2.955429, 45.702427], [-0.007598, 0.168767, 23.448346], [0.003319, 0.168187, 31.532284], [0.004863, 0.170771, 39.619797], [2.865073, 3.026634, 23.408457], [2.864819, 3.029687, 31.532284], [2.865707, 3.032582, 39.623231], [2.84913, 2.862474, 0.032107], [0.003943, 0.16575, 27.484368], [0.003319, 0.168187, 35.577053], [0.003703, 0.176873, 43.657982], [2.861848, 3.020957, 27.475238], [2.864819, 3.029687, 35.577053], [2.875792, 3.039805, 43.672002], [2.901202, 5.713933, 25.469522], [2.895994, 5.739796, 33.554668], [2.898836, 5.745565, 41.641376], [5.691916, 2.871614, 25.453345], [5.695144, 2.878296, 33.554668], [5.69922, 2.883844, 41.636848], [2.831958, 0.33378, 21.436791], [2.832379, 0.316395, 29.506354], [2.833644, 0.319578, 37.599437], [2.834044, 0.347056, 45.675686], [0.033447, 3.179259, 29.508063], [0.034494, 3.181078, 37.599437], [0.049574, 3.200953, 45.657839]]}}, "run_times": ["r²SCAN relaxation of a strained layer in the DFT code, 4 runs (20 atoms): 24 to 94 s each on 16 vCPUs (AMD EPYC, Intel Xeon).", "r²SCAN bands and permittivity of a strained layer in the DFT code, 2 runs (20 atoms): 63 to 221 s each on 16 vCPUs (AMD EPYC, Intel Xeon).", "r²SCAN, HSE06, dielectric-dependent hybrid and spin–orbit levels of a strained layer in the DFT code, 2 runs (20 atoms): 184 to 245 s each on 16 vCPUs (Intel Xeon).", "r²SCAN relaxation of the superlattice (120 atoms): 240 s on 16 vCPUs (Intel Xeon)."]}